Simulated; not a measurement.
{"formula": "CuAlO2", "space_group": "R-3m", "property": "phonon spectrum", "method": {"name": "harmonic phonons by finite displacements in r²SCAN", "program": "The DFT code for the forces and phonopy 4.13 for the interpolation, with our own scripts for the force constants and sums", "known_error": "In our tests of r²SCAN on insulators without moments, the highest optical frequency at Γ, without any longitudinal shift, was typically 1.3% from the measured one (91 crystals) and the entropy at 298 K 1.2% (62), with nine in ten within about 6 and 4%, but one soft polar mode was 30% too low."}, "notes": ["The force constants are from frozen waves at 8 distinct wavevectors, on a superlattice that is at least 11 Å across.", "The LO–TO splitting is from Born charges and ε∞ found by perturbation theory with r²SCAN.", "The optical frequencies at Γ are without the shift of the longitudinal modes.", "The sums over the modes are given whether or not the crystal survives to each temperature, and leave out anharmonicity and thermal expansion.", "An instability between the calculated wavevectors could be missed, as could a weak one to a uniform strain.", "The Debye temperature is that of a Debye spectrum with the same mean frequency, and can lie far from the usual one, which rests on the sound waves.", "The dispersion's lines are in the reciprocal axes of the conventional cell, and run from Γ up to the wave that doubles the primitive cell. A point with * is interpolated, which is least sure for the lowest branches, and can make a real mode imaginary. At ζ = 0 the longitudinal modes have their shift for that direction.", "Wavevectors q are in the reciprocal axes of the conventional cell.", "The remaining notes are on the crystal's structure and ground state.", "r²SCAN puts Cu's and Ag's filled d levels too high, so such a compound's gap is typically 0.8 to 1.5 eV too narrow, and can close."], "structure": {"cell": {"a": 2.845, "c": 16.943}, "sites": [["Cu", "3a", 0, 0, 0], ["Al", "3b", 0, 0, 0.5], ["O", "6c", 0, 0, 0.1098]], "relaxed_in": "r²SCAN", "starting_structure": "a calculated one from the Materials Project"}, "values": {"has_imaginary_modes": false, "highest_frequency_cm-1": 881, "optical_frequencies_at_gamma_cm-1": [158, 158, 427, 427, 465, 507, 507, 696, 773], "highest_longitudinal_frequency_at_gamma_cm-1": 881, "frequencies_at_zone_boundary_cm-1": {"q = (0, 0, 3/2)": [77, 77, 108, 108, 270, 340, 442, 442, 499, 499, 811, 862], "q = (0, 1/2, 1)": [109, 118, 226, 325, 332, 399, 528, 544, 550, 621, 668, 731], "q = (1/2, 0, 1/2)": [112, 116, 239, 306, 328, 421, 519, 541, 560, 630, 692, 701]}, "dispersion_cm-1": {"(ζ, 0, 0)": {"ζ = 0": [0, 0, 0, 158, 161, 427, 427, 465, 507, 661, 696, 773], "ζ = 3/8*": [110, 116, 183, 304, 357, 421, 484, 531, 539, 632, 695, 720], "ζ = 3/4": [108, 110, 213, 229, 353, 371, 441, 504, 519, 616, 692, 776], "ζ = 9/8*": [97, 100, 152, 190, 218, 384, 436, 465, 508, 584, 761, 798], "ζ = 3/2": [109, 118, 226, 325, 332, 399, 528, 544, 550, 621, 668, 731]}, "(ζ, ζ, 0)": {"ζ = 0": [0, 0, 0, 158, 161, 427, 427, 465, 507, 661, 696, 773], "ζ = 1/6*": [106, 115, 137, 285, 390, 398, 465, 481, 528, 666, 670, 738], "ζ = 1/4": [112, 116, 202, 329, 401, 480, 497, 507, 531, 630, 687, 702], "ζ = 1/3*": [111, 116, 237, 299, 493, 493, 506, 512, 526, 584, 681, 705], "ζ = 1/2": [109, 118, 226, 325, 332, 399, 528, 544, 550, 621, 668, 731]}, "(0, 0, ζ)": {"ζ = 0": [0, 0, 0, 158, 158, 427, 427, 465, 507, 507, 773, 881], "ζ = 3/8*": [21, 21, 79, 153, 153, 430, 430, 453, 506, 506, 778, 879], "ζ = 3/4*": [43, 43, 139, 139, 156, 421, 435, 435, 503, 503, 791, 874], "ζ = 9/8*": [64, 64, 120, 120, 227, 375, 440, 440, 500, 500, 804, 867], "ζ = 3/2": [77, 77, 108, 108, 270, 340, 442, 442, 499, 499, 811, 862]}}, "density_of_states": {"bin_width_cm-1": 50, "percent_of_modes": [0, 2, 16, 3, 7, 2, 8, 4, 8, 8, 15, 3, 6, 8, 6, 3, 0, 0]}, "mean_frequency_cm-1": 420, "mean_frequency_by_element_cm-1": {"Cu": 174, "Al": 432, "O": 537}, "debye_temperature_of_the_mean_frequency_K": 806, "widest_gap_cm-1": 0, "zero_point_energy_meV_per_atom": 78.1, "vibrational_free_energy_meV_per_atom": {"50 K": 78, "100 K": 77, "200 K": 70, "298 K": 56, "600 K": -18, "1000 K": -171}, "vibrational_entropy_J_per_K_mol_atoms": {"50 K": 0.9, "100 K": 3.7, "200 K": 10.0, "298 K": 16.1, "600 K": 30.4, "1000 K": 42.3}, "isochoric_heat_capacity_J_per_K_mol_atoms": {"50 K": 2.4, "100 K": 6.0, "200 K": 12.9, "298 K": 17.5, "600 K": 22.6, "1000 K": 24.0}, "isochoric_specific_heat_at_298_K_J_per_g_K": 0.571, "mean_on_site_force_constant_N_per_m": {"Cu": 173, "Al": 333, "O": 294}, "rms_displacement_along_one_axis_at_298_K_Å": {"Cu": 0.086, "Al": 0.058, "O": 0.062}, "rms_displacement_along_one_axis_at_0_K_Å": {"Cu": 0.045, "Al": 0.042, "O": 0.048}, "rms_displacement_by_axis_at_298_K_Å": {"Cu": {"c": 0.054, "perpendicular to c": 0.098}, "Al": {"c": 0.063, "perpendicular to c": 0.055}, "O": {"c": 0.058, "perpendicular to c": 0.064}}}, "measured": ["The measured highest Raman-active phonon that isn't an LO mode is 767 cm⁻¹, by Raman scattering (quoted by Salke et al., Vibrational Spectroscopy, 2015).", "A measured frequency includes anharmonicity, which a harmonic one leaves out, and a mode that the measurement doesn't see can lie higher.", "Measured: highest zone-centre phonon 773 cm⁻¹ (delafossite 3R, powder, 300 K, Raman spectroscopy).", "Measured: highest zone-centre phonon 767 cm⁻¹ (delafossite, powder, Raman spectroscopy).", "Measured: highest zone-centre phonon 767.2 cm⁻¹ (rhombohedral delafossite, Raman spectroscopy).", "Measured: standard entropy 16 cal/(mol K), or 16.7 J/(K·mol of atoms) (298 K).", "Measured: standard entropy 67 J/(mol K) (298 K)."], "ground_state": {"method": "r²SCAN", "program": "dft", "energy_above_hull_meV_per_atom": 0, "magnetic_order": "none"}, "notes_on_the_results": {"notes": ["The zone's boundary is listed only where a wave doubles the cell. The softest mode there has 52% of its kinetic energy on O and 48% on Al, and moves the atoms mostly perpendicular to c.", "The spectrum has no gap wider than 6 cm⁻¹."]}, "run_times": {"this_property": ["r²SCAN single point, 19 runs: from 5 s (4 atoms, 800 k-points) to 44 s (8 atoms, 400 k-points) on 4 vCPUs, summing to 8.3 min.", "r²SCAN single point, 15 runs (16 atoms, 200 k-points): 10 to 34 s each on 16 vCPUs, summing to 5.0 min.", "r²SCAN DFPT permittivity and Born charges with their ground state (4 atoms, 400 k-points, 400-point k-mesh for the field's response in a reduced basis): 2.0 min on 4 vCPUs (Intel Xeon).", "phonopy, phonon spectrum and thermal properties from given force constants (4 atoms): 2 s on 4 vCPUs (Intel Xeon).", "phonopy, phonon density of states from given force constants (4 atoms): 2 s on 4 vCPUs (Intel Xeon).", "phonopy, phonon dispersion from given force constants (4 atoms): 1 s on 4 vCPUs (Intel Xeon).", "Together these used 2.0 vCPU-hours."]}}